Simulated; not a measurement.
{"formula": "Y3CuSiS7", "space_group": "P6_3", "property": "point defect", "of": {"defect": "Zr on Y's site"}, "method": {"name": "DD-RSH-CAM supercell at one k-point, with the atoms held where r²SCAN left them after a search in PBEsol, and corrected for its size", "program": "VASP 6.6.1, with our DFT code for the band gap and the permittivities, and pydefect 0.10.1 for the correction", "known_error": "Seventeen donors' levels were 0.19 eV from measured ones on average, but the six deeper than 0.1 eV were 0.4 off and the worst 1.7."}, "notes": ["Charges from +1 to −1 were calculated, in a supercell of 48 atoms whose images lie 9.9 Å apart. There, at one mean-value k-point, away from Γ, VASP relaxed eleven defect structures with PBEsol, and then, with r²SCAN, the best at each charge that the defect held. A relaxation stops, often at its first step in the second functional, once it is predicted to gain under 4 meV more in the first or 8 meV in the second, and that gain is counted. One that runs out of steps may have up to 50 meV left. The size correction (after Kumagai and Oba) uses a static permittivity of 14.5 to 17.0 by axis.", "Only the nearest neighbours are listed, so longer bonds may be left out.", "The remaining notes are on the crystal's structure and ground state.", "r²SCAN puts Cu's and Ag's filled d levels too high, so such a compound's gap is typically 0.6 to 1.1 eV too narrow, and can close."], "caution": "Some of these results are doubtful; see the notes after them.", "structure": {"cell": {"a": 9.887, "c": 5.704}, "sites": [["Y", "6c", 0.1291, 0.3574, 0], ["Cu", "2a", 0, 0, 0.4558], ["Si", "2b", "1/3", "2/3", 0.5892], ["S", "2b", "1/3", "2/3", 0.2209], ["S", "6c", 0.0941, 0.2565, 0.4713], ["S", "6c", 0.1072, 0.5835, 0.7375]], "relaxed_in": "r²SCAN", "starting_structure": "a calculated one from the Materials Project"}, "values": {"host_band_gap_eV": 3.12, "stable_charges": [1, 0], "further_charges_may_be_stable": true, "transition_levels": [{"charges": "+1/0", "above_valence_band_eV": 2.2, "below_conduction_band_eV": 0.92}]}, "ground_state": {"method": "r²SCAN", "program": "our DFT code", "energy_above_hull_meV_per_atom": 0, "magnetic_order": "none"}, "notes_on_the_results": {"notes": ["VASP then ran DD-RSH-CAM on four of the defect's structures and on the perfect cell, with the atoms held. Those are the states that were stable in r²SCAN or might become so, with any other spin that lay lowest in PBEsol but that neither of the two could hold, and the hybrid hasn't tested any other charge. The valence-band top is the perfect cell's highest level, moved by r²SCAN's step from its k-point to the true top, and the gap of 3.1 eV is DD-RSH-CAM's by our DFT code. DD-RSH-CAM's share of exact exchange falls from 100% at short range to 15% at long range, which is the inverse of the crystal's electronic permittivity, and is half way between at 0.4 Å. In our tests DD-RSH-CAM gives Cu₂O its measured gap, but makes those of CuCl, CuBr and CuI 0.5 to 0.8 eV too wide.", "As the Fermi level rises through the gap, the defect's charge goes from +1 to 0. (+1/0) lies 2.20 eV above the valence-band top and 0.92 eV below the conduction-band bottom. No negative state was found to be stable in the gap (but no starting structure put a second electron into the first one's distortion).", "Counting from the valence-band top, the study from r²SCAN's energies, in HSE06's gap of 2.7 eV, has (+1/0) at 1.98 eV. That puts (+1/0) 0.77 eV below HSE06's conduction-band bottom. That study's energy at a charge of 0 isn't plain r²SCAN's, whose self-interaction tends to spread a carrier. The trapped electron's energy is taken from its orbital, as calculated in the same structure without that carrier.", "At a charge of +1, it has 8 S at 2.59 to 3.02 Å and 1 Cu at 2.95 Å, where Y had 8 S at 2.76 to 3.14 Å and 1 Cu at 3.11 Å. At a charge of 0, with one unpaired electron and 86% of the atoms' spin on one Zr, it has 8 S at 2.68 to 3.04 Å and 1 Cu at 3.04 Å, where Y had 8 S at 2.76 to 3.14 Å and 1 Cu at 3.11 Å.", "With self-interaction taken out, the study in r²SCAN traps an electron 0.77 eV from the conduction-band bottom, at a charge of 0. Methods can differ by half an eV or more on such a carrier, even on one structure.", "Where Zr has a partly filled d or f shell, its levels are less sure, since its structures and spins come from semilocal functionals, and a hybrid too can misplace such a shell. At a charge of −1 the extra electrons spread widely from each of the search's usual starting structures that settled in PBEsol, whose conduction band lies too low. So four distorted starting structures were relaxed again at a k-point where that band lies 0.30 eV higher. None gave a settled structure with those electrons localised in the gap. A DX centre isn't ruled out."]}, "run_times": {"this_property": ["Our DFT code, r²SCAN DFPT permittivity and Born charges with their ground state (24 atoms, 45 k-points, further k-points of its own for the field's response): 36 s on 16 vCPUs (AMD EPYC).", "Our DFT code, RPA@r²SCAN dielectric matrix at one q-point with its ground state (24 atoms, 2 k-points, 2,014 empty bands, 150 eV screening cutoff): 2.4 min on 16 vCPUs (Intel Xeon).", "Our DFT code, DD-RSH-CAM single point (24 atoms, 36 k-points): 4.2 min on 16 vCPUs (Intel Xeon).", "Our DFT code, DD-RSH-CAM's screened stand-in single point with band energies (24 atoms, 36 k-points, bands at 2 k-points): 4.9 min on 16 vCPUs (Intel Xeon).", "Our DFT code, r²SCAN single point (24 atoms, 36 k-points): 24 s on 4 vCPUs (Intel Xeon).", "Our DFT code, HSE06 single point with band energies (24 atoms, 36 k-points, bands at 2 k-points): 3.7 min on 16 vCPUs (Intel Xeon).", "Our DFT code, r²SCAN single point with band energies (24 atoms, 45 k-points, bands at 4 k-points): 35 s on 4 vCPUs (Intel Xeon).", "Our DFT code, r²SCAN DFPT Γ-point phonons, permittivity and Born charges with their ground state (24 atoms, 45 k-points, further k-points of its own for the field's response): 1.9 min on 16 vCPUs (AMD EPYC).", "pydefect, finite-size charge corrections, 19 runs: 2 to 5 s each on 4 vCPUs (AMD EPYC), summing to 61 s.", "Its runs, timed or not, include those on the perfect crystal, and the semilocal search for the defect's structures."]}}